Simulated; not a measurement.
{"formula": "Cu2GaAlSe4", "space_group": "I-42m", "property": "orbital make-up of the electronic states", "method": {"name": "r²SCAN, with Löwdin's projections of the states", "program": "our DFT code", "known_error": "In our tests on 61 crystals, our DFT code and VASP agreed within 0.05 eV on a centre and 1 point on a share nine times in ten, but another choice of orbitals often changes a share by 10 to 60% of itself, and typically moves a centre by 0.1 eV, or by 0.3 for an early metal's d and 0.7 for a metal's p."}, "notes": ["Our DFT code projects the states on free atoms' orbitals, made orthogonal by Löwdin's method, and our own script averages over energy, so counts and shares are approximate.", "A shell's centre is the mean energy of the middle 80% of its filled states, over all its element's atoms, and its marks are the means around their 10% and 90% points. Its count includes its share of the bonds, so a formally empty shell has one too.", "The shares of the highest filled and the lowest empty state are means over any states that are degenerate with them. Those within 0.3 eV can differ, since a flatter band nearby can outweigh that state.", "These states are calculated without spin–orbit coupling, which would split Se 4p.", "The remaining notes are on the crystal's structure and ground state.", "r²SCAN puts Cu's and Ag's filled d levels too high, so such a compound's gap is typically 0.6 to 1.1 eV too narrow, and can close."], "caution": "Some of these results are doubtful; see the notes after them.", "values": {"filled_shells": {"Cu 3d": {"electrons_per_atom": 9.8, "centre_eV": -1.87, "lower_mark_eV": -3.7, "upper_mark_eV": -0.8}, "Ga 4s": {"electrons_per_atom": 1.1, "centre_eV": -7.94, "lower_mark_eV": -14.5, "upper_mark_eV": -4.0}, "Ga 4p": {"electrons_per_atom": 1.7, "centre_eV": null, "lower_mark_eV": null, "upper_mark_eV": -2.3}, "Al 3p": {"electrons_per_atom": 1.6, "centre_eV": null, "lower_mark_eV": null, "upper_mark_eV": -2.3}, "Se 4p": {"electrons_per_atom": 4.7, "centre_eV": -3.99, "lower_mark_eV": -6.4, "upper_mark_eV": -1.1}}, "shares_within_0.3_eV_of_the_valence_band_top_percent": {"Se 4p": 48, "Cu 3d": 48, "Al 3p": 1, "Ga 4p": 1, "the rest": 3}, "shares_within_0.3_eV_of_the_conduction_band_bottom_percent": {"Ga 4s": 24, "Se 4p": 24, "Cu 3d": 5, "the rest": 47}, "shares_of_the_highest_filled_state_percent": {"Se 4p": 53, "Cu 3d": 46, "the rest": 2}, "shares_of_the_lowest_empty_state_percent": {"Ga 4s": 25, "Se 4p": 15, "Cu 3d": 3, "the rest": 57}}, "structure": {"cell": {"a": 5.542, "c": 11.294}, "sites": [["Cu", "4d", 0, 0.5, 0.25], ["Ga", "2a", 0, 0, 0], ["Al", "2b", 0, 0, 0.5], ["Se", "8i", 0.2481, 0.2481, 0.3728]], "relaxed_in": "r²SCAN", "starting_structure": "a calculated one from the Alexandria database"}, "ground_state": {"method": "r²SCAN", "program": "our DFT code", "energy_above_hull_meV_per_atom": 13, "magnetic_order": "none"}, "notes_on_the_results": {"notes": ["Part of Ga 4p lies far down, among the s bands, which pull its lower mark down to −14.1 eV, and can pull its centre too, which comes out at −6.54 eV, so neither is given as a value.", "Part of Al 3p lies far down, among the s bands, which pull its lower mark down to −14.2 eV, and can pull its centre too, which comes out at −6.88 eV, so neither is given as a value.", "Energies are from the valence-band top, and states are counted down to −12 eV, or −17 for Ga 4s, Ga 4p, Al 3p and Se 4p. A shell may have gaps between its marks, so its centre is a mean and needn't be a level. Weight in a distant band can pull a mark far out, and the centre too.", "The rest of the states lies in shells that aren't named, such as most elements' outer s, or in no orbital, as between the atoms. At the conduction-band bottom it is so large that the named shells are a poor description. Most metals' empty p shells aren't projected on, so their neighbours' counts and shares take in part of that weight.", "The remaining notes are on the crystal's structure and ground state.", "Another structure of this formula, one from the Materials Project in space group I-4, lies 12 meV per atom below the crystal."]}, "run_times": {"this_property": ["Our DFT code, r²SCAN single point with density of states (8 atoms, 6×6×6 k-mesh, 11×11×11 k-mesh for the density of states): 17 s on 16 vCPUs (AMD EPYC)."]}}